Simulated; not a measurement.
{"series": "Core levels after a step on bare Ge(100), with buckled dimers (p(2×2)): InMe₃ loses one Me after another, the first as it arrives from the gas", "what_changes": "the number of ligands already lost", "about": "These values are gathered from the members' own records, and the series may have further members that aren't given here. A pair of members is compared in the methods that have both. The methods disagree on it if two put it in opposite orders, each by more than any stated margin, and it's otherwise too close to tell if one is within that margin. Signs are counted likewise. A percentage is null where the mean size is within the margin. Agreement between methods doesn't show that they're right.", "quantities": [{"quantity": "In 3d5/2 binding energy from the clean face's vacuum level, in eV", "methods_and_checks": ["Plane-wave PAW DFT in VASP 6.6.1, as the difference of total energies with and without a core hole, corrected on a surface for the hole's periodic images. Each functional takes the same structure, which r²SCAN+rVV10 in our DFT code relaxed, mostly from a learned potential's proposal. Each element's binding energies are tied to one measured line, so the functionals' agreement on their size shows little, and it's their changes between members that test them. The runs have a frozen core, and on our test molecules r²SCAN's 2p shifts of Al, Si, P and S were on average 6 to 7% larger than all-electron PySCF's, by up to 0.6 eV, and some metals' were off by as large a share or more. A small shift whose initial- and final-state parts nearly cancel can be off by a larger one. A member with unlike atoms of an element gives the sort that its note names. Unless the quantity names an element, that atom can be of another element from one member to the next, as the one that binds comes first. Outside metals each face has its own zero, its vacuum level, so a change of binding energy between faces includes that of their potentials, and spectra wouldn't show it as it stands. Members can differ in their site and coverage, and their own records have the known errors."], "members": [{"member": "0", "note": "3d5/2 of In in C2H6In, bonded to 2 C, and to 2 Ge of the surface; its sort is unchecked against measurements", "r²SCAN": 448.6, "HSE06": 448.54, "PBEsol": 448.56}, {"member": "1", "note": "3d5/2 of In in CH3In, bonded to C, and to 2 Ge of the surface; its sort is unchecked against measurements", "r²SCAN": 449.03, "HSE06": 449.05, "PBEsol": 448.92}], "agreement": {"margin": 0.1, "all methods": {"on_each_member's_sign": {"agree": 2, "disagree": 0}, "on_each_pair's_order": {"agree": 1, "disagree": 0}}, "HSE06 against r²SCAN": {"on_each_member's_sign": {"agree": 2, "disagree": 0}, "on_each_pair's_order": {"agree": 1, "disagree": 0}, "mean_difference": -0.02, "mean_absolute_difference_as_percent_of_the_mean_size": 0.0, "mean_absolute_difference_in_changes_between_members_as_percent_of_their_mean_size": 18.6}, "PBEsol against r²SCAN": {"on_each_member's_sign": {"agree": 2, "disagree": 0}, "on_each_pair's_order": {"agree": 1, "disagree": 0}, "mean_difference": -0.075, "mean_absolute_difference_as_percent_of_the_mean_size": 0.0, "mean_absolute_difference_in_changes_between_members_as_percent_of_their_mean_size": 16.3}}}, {"quantity": "C 1s binding energy from the clean face's vacuum level, in eV", "methods_and_checks": ["Plane-wave PAW DFT in VASP 6.6.1, as the difference of total energies with and without a core hole, corrected on a surface for the hole's periodic images. Each functional takes the same structure, which r²SCAN+rVV10 in our DFT code relaxed, mostly from a learned potential's proposal. Each element's binding energies are tied to one measured line, so the functionals' agreement on their size shows little, and it's their changes between members that test them. The runs have a frozen core, and on our test molecules r²SCAN's 2p shifts of Al, Si, P and S were on average 6 to 7% larger than all-electron PySCF's, by up to 0.6 eV, and some metals' were off by as large a share or more. A small shift whose initial- and final-state parts nearly cancel can be off by a larger one. A member with unlike atoms of an element gives the sort that its note names. Unless the quantity names an element, that atom can be of another element from one member to the next, as the one that binds comes first. Outside metals each face has its own zero, its vacuum level, so a change of binding energy between faces includes that of their potentials, and spectra wouldn't show it as it stands. Members can differ in their site and coverage, and their own records have the known errors."], "members": [{"member": "0", "note": "1s of C in CH3, bonded to 3 H, and to Ge of the surface; its sort is unchecked against measurements", "r²SCAN": 288.61, "HSE06": 288.59, "PBEsol": 288.61}, {"member": "1", "note": "1s of C in CH3, bonded to 3 H, and to Ge of the surface; its sort is unchecked against measurements", "r²SCAN": 288.64, "HSE06": 288.62, "PBEsol": 288.64}], "agreement": {"margin": 0.1, "all methods": {"on_each_member's_sign": {"agree": 2, "disagree": 0}, "on_each_pair's_order": {"agree": 0, "disagree": 0, "too_close_to_tell": 1}}, "HSE06 against r²SCAN": {"on_each_member's_sign": {"agree": 2, "disagree": 0}, "on_each_pair's_order": {"agree": 0, "disagree": 0, "too_close_to_tell": 1}, "mean_difference": -0.02, "mean_absolute_difference_as_percent_of_the_mean_size": 0.0, "mean_absolute_difference_in_changes_between_members_as_percent_of_their_mean_size": null}, "PBEsol against r²SCAN": {"on_each_member's_sign": {"agree": 2, "disagree": 0}, "on_each_pair's_order": {"agree": 0, "disagree": 0, "too_close_to_tell": 1}, "mean_difference": 0.0, "mean_absolute_difference_as_percent_of_the_mean_size": 0.0, "mean_absolute_difference_in_changes_between_members_as_percent_of_their_mean_size": null}}}, {"quantity": "shift from the substrate's own line, of a surface atom that the species has changed, in eV", "methods_and_checks": ["Plane-wave PAW DFT in VASP 6.6.1, as the difference of total energies with and without a core hole, corrected on a surface for the hole's periodic images. Each functional takes the same structure, which r²SCAN+rVV10 in our DFT code relaxed, mostly from a learned potential's proposal. Each element's binding energies are tied to one measured line, so the functionals' agreement on their size shows little, and it's their changes between members that test them. The runs have a frozen core, and on our test molecules r²SCAN's 2p shifts of Al, Si, P and S were on average 6 to 7% larger than all-electron PySCF's, by up to 0.6 eV, and some metals' were off by as large a share or more. A small shift whose initial- and final-state parts nearly cancel can be off by a larger one. A member with unlike atoms of an element gives the sort that its note names. Unless the quantity names an element, that atom can be of another element from one member to the next, as the one that binds comes first. Outside metals each face has its own zero, its vacuum level, so a change of binding energy between faces includes that of their potentials, and spectra wouldn't show it as it stands. Members can differ in their site and coverage, and their own records have the known errors."], "members": [{"member": "0", "note": "3d5/2 of surface Ge bonded to 3 Ge, and to C of the species; its sort is unchecked against measurements", "r²SCAN": 0.06, "HSE06": 0.08, "PBEsol": 0.05}, {"member": "1", "note": "3d5/2 of surface Ge bonded to 3 Ge, and to C of the species; its sort is unchecked against measurements", "r²SCAN": -0.01, "HSE06": 0.0, "PBEsol": -0.02}], "agreement": {"margin": 0.1, "all methods": {"on_each_member's_sign": {"agree": 0, "disagree": 0, "too_close_to_tell": 2}, "on_each_pair's_order": {"agree": 0, "disagree": 0, "too_close_to_tell": 1}}, "HSE06 against r²SCAN": {"on_each_member's_sign": {"agree": 0, "disagree": 0, "too_close_to_tell": 2}, "on_each_pair's_order": {"agree": 0, "disagree": 0, "too_close_to_tell": 1}, "mean_difference": 0.015, "mean_absolute_difference_as_percent_of_the_mean_size": null, "mean_absolute_difference_in_changes_between_members_as_percent_of_their_mean_size": null}, "PBEsol against r²SCAN": {"on_each_member's_sign": {"agree": 0, "disagree": 0, "too_close_to_tell": 2}, "on_each_pair's_order": {"agree": 0, "disagree": 0, "too_close_to_tell": 1}, "mean_difference": -0.01, "mean_absolute_difference_as_percent_of_the_mean_size": null, "mean_absolute_difference_in_changes_between_members_as_percent_of_their_mean_size": null}}}]}